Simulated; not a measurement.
{"formula": "GaAlN2", "space_group": "Pmc2_1", "property": "point defect", "of": {"defect": "Si on Al's site"}, "method": {"name": "HSE06 supercell at one k-point, with the atoms held where r²SCAN left them after a search in PBEsol, and corrected for its size", "program": "VASP 6.6.1, with our DFT code for the band gap and the permittivities, and pydefect 0.10.1 for the correction", "known_error": "Twenty donors' levels were 0.13 eV from measured ones on average, but the eight deeper than 0.1 eV were 0.3 off and the worst 1.2."}, "notes": ["Charges from +1 to −1 were calculated, in a supercell of 64 atoms whose images lie 9.8 Å apart. There, at one mean-value k-point, away from Γ, VASP relaxed eight defect structures with PBEsol, and then, with r²SCAN, the best at each charge that the defect held. A relaxation stops, often at its first step in the second functional, once it is predicted to gain under 4 meV more in the first or 8 meV in the second, and that gain is counted. One that runs out of steps may have up to 50 meV left. The size correction (after Kumagai and Oba) uses a static permittivity of 8.6 to 9.7 by axis.", "Only the nearest neighbours are listed, so longer bonds may be left out.", "The remaining notes are on the crystal's structure and ground state.", "The gap in r²SCAN is typically 20 to 30% too narrow, by our tests."], "caution": "Some of these results are doubtful; see the notes after them.", "values": {"host_band_gap_eV": 4.38, "stable_charges": [1, 0], "transition_levels": [{"charges": "+1/0", "above_valence_band_eV": 4.33, "below_conduction_band_eV": 0.04, "kind": "shallow donor"}]}, "structure": {"cell": {"a": 3.145, "b": 5.438, "c": 5.093}, "sites": [["Ga", "2a", 0, 0.1683, 0], ["Al", "2b", 0.5, 0.3342, 0.4995], ["N", "2a", 0, 0.1734, 0.385], ["N", "2b", 0.5, 0.3404, 0.8712]], "relaxed_in": "r²SCAN", "starting_structure": "an ordered model of a disordered alloy, made by putting other elements into a structure from the Materials Project or the Crystallography Open Database and relaxing it with the learned potential PET-OMat"}, "ground_state": {"method": "r²SCAN", "program": "our DFT code", "energy_above_hull_meV_per_atom": 3, "magnetic_order": "none"}, "notes_on_the_results": {"notes": ["VASP then ran HSE06 on two of the defect's structures and on the perfect cell, with the atoms held. Those are the states that were stable in r²SCAN or might become so, and the hybrid hasn't tested any other charge. The valence-band top is the perfect cell's highest level, moved by r²SCAN's step from its k-point to the true top, and the gap of 4.4 eV is HSE06's by our DFT code.", "As the Fermi level rises through the gap, the defect's charge goes from +1 to 0. (+1/0) is shallow: no deeper state of its electron was found, and a hydrogen-like model with a calculated band mass of 0.26 free-electron masses binds it by roughly 0.044 eV. No negative state was found to be stable in the gap.", "Counting from the valence-band top, the study from r²SCAN's energies, in the same gap, has (+1/0) shallow, about 0.044 eV from the conduction-band bottom by a hydrogen-like model.", "At a charge of +1, it has 4 N at 1.78 Å, where Al had 4 N at 1.89 Å.", "In HSE06 some of the charge is in a band at a charge of 0, so that state is left out.", "These further numbers aren't settled. A state at a charge of 0 isn't counted, since some of the charge is in a band. If it is counted, then by HSE06's own states, at +1 and 0, (+1/0) lies 0.49 eV inside the conduction band. The energy of so spread an electron depends on the cell. At its one k-point, the perfect crystal's lowest empty level lies 0.98 eV above the conduction-band bottom, and the electron gains up to 0.19 eV by exchange with itself.", "A shallow level's depth isn't the hybrid's own, since the model takes its mass and permittivity from the study in r²SCAN. HSE06 often makes so wide a gap too narrow, by a few tenths of an eV or, in the widest, by over 2 eV, so levels may lie further from one edge or both than is given, and one just inside the true gap may be missed."]}, "run_times": {"this_property": ["Our DFT code, r²SCAN single point (8 atoms, 108 k-points): 5 s on 4 vCPUs (AMD EPYC).", "Our DFT code, HSE06 single point (8 atoms, 72 k-points): 9 s on 16 vCPUs (AMD EPYC).", "Our DFT code, r²SCAN single point with band energies (8 atoms, 250 k-points, bands at 4 k-points): 7 s on 4 vCPUs (AMD EPYC).", "Our DFT code, r²SCAN DFPT Γ-point phonons, permittivity and Born charges with their ground state (8 atoms, 108 k-points, further k-points of its own for the field's response): 10 s on 16 vCPUs (AMD EPYC).", "pydefect, finite-size charge corrections, 11 runs: 2 to 3 s each on 4 vCPUs (AMD EPYC), summing to 26 s.", "Its runs, timed or not, include those on the perfect crystal, and the semilocal search for the defect's structures."]}}